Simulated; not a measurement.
{"formula": "V5Ga3", "space_group": "I4/mcm", "property": "magnetic ground state among collinear orders", "method": {"name": "r²SCAN", "program": "dft", "known_error": "On metals of V to Ni other than oxides and halides in our tests, it told rightly whether a magnet has a net moment or is an antiferromagnet in 82 of 96, made strong magnets' net moments 14% too large on average, and gave moments to 13 of 22 that have no magnetic order. Its competing phases and elements may have used any of our builds. Put on one zero, their energies agreed within 0.13 meV per atom in nine of ten, but about one magnetic run in fifty ended in another state."}, "notes": ["The moments are spins alone, and a site's is that within a sphere whose radius is about 0.4 of its atom's shortest bond.", "A label such as V1 counts that element's sites, in the structure's order.", "Plain r²SCAN's moments in the antiferromagnetic metals that we tested were about right where the measured ones are large, but 1 to 2 μB too high where those are about 2 μB or less. Plain r²SCAN also gives moments, small or large, to many metals that have no magnetic order."], "caution": "Some of these results are doubtful; see the notes after them.", "structure": {"cell": {"a": 9.737, "c": 4.762}, "sites": [["V", "4b", 0, 0.5, 0.25], ["V", "16k", 0.0747, 0.2272, 0], ["Ga", "4a", 0, 0, 0.25], ["Ga", "8h", 0.1669, 0.6669, 0]], "relaxed_in": "r²SCAN", "starting_structure": "a calculated one from the Alexandria database"}, "values": {"magnetic_order": "antiferromagnetic", "kind_of_order_is_decided_in_this_method": true, "net_moment_μB_per_formula_unit": 0.0, "site_moments_μB": {"V1": [0.43, -0.43], "V2": [1.31, -1.31]}, "list_of_orders": [{"order": "the ground state's order (spins opposed in all of the V1–V1 pairs at 2.32 Å, all of the V2–V2 pairs at 2.74 Å, all at 2.77 Å, all at 2.79 Å, all at 3.20 Å and all at 5.99 Å)", "energy_meV_per_magnetic_atom": -37}, {"order": "spins opposed in all of the V2–V2 pairs at 2.74 Å, all at 2.77 Å, all at 2.79 Å, all at 3.20 Å and all at 5.99 Å (1.3 μB on only 4/5 of the V)", "energy_meV_per_magnetic_atom": -35}, {"order": "spins opposed in all of the V1–V1 pairs at 2.32 Å, all of the V2–V2 pairs at 2.74 Å, all at 2.77 Å, all at 2.79 Å, none at 3.20 Å and none at 5.99 Å", "energy_meV_per_magnetic_atom": -34}, {"order": "spins opposed in all of the V2–V2 pairs at 2.74 Å, none at 2.77 Å, none at 2.79 Å, none at 3.20 Å and all at 5.99 Å (1.3 μB on only 4/5 of the V)", "energy_meV_per_magnetic_atom": 0}]}, "ground_state": {"method": "r²SCAN", "program": "dft", "energy_above_hull_meV_per_atom": 9}, "notes_on_the_results": {"notes": ["By their coarse meshes of k-points, the list's energies can be several meV off.", "The crystal's relaxation began in space group C2/m with 16 atoms in the primitive cell, and ended within 0.03 Å of the higher symmetry of space group I4/mcm.", "Spins are opposed in all of the V2–V2 pairs at 2.73 Å and in all at 2.79 Å.", "This is the lowest state found from 59 collinear starts. The list's distances and energies, per magnetic atom, are from rougher runs with fewer k-points, on the structure relaxed from parallel spins. With the two compared states relaxed and with the full k-points, this state lies 43 meV per magnetic atom below the state that parallel spins led to. Some spins of a parallel start turned over by themselves, so there is no relaxed parallel state to compare with. The list leaves out further states, from −24 up. The atoms that count as magnetic here are 4/5 of the V."]}}